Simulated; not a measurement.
{"formula": "Sr6SnO8", "space_group": "Fm-3m", "property": "point defect", "of": {"defect": "Li on Sr's site"}, "method": {"name": "DD-RSH-CAM supercell at one k-point, with the atoms held where r²SCAN left them after a search in PBEsol, and corrected for its size", "program": "VASP 6.6.1, with our DFT code for the band gap and the permittivities, and pydefect 0.10.1 for the correction", "known_error": "Four deep acceptors' levels were 0.4 to 1.2 eV deeper than measured."}, "notes": ["VASP then ran DD-RSH-CAM on four of the defect's structures and on the perfect cell, with the atoms held. Those are the states that were stable in r²SCAN or might become so, and the hybrid hasn't tested any other charge. The valence-band top is the perfect cell's highest level, moved by r²SCAN's step from its k-point to the true top, and the gap of 5.7 eV is DD-RSH-CAM's by our DFT code. These values leave out spin–orbit coupling, which hardly changes the ground state's gap. DD-RSH-CAM's share of exact exchange falls from 100% at short range to 30% at long range, which is the inverse of the crystal's electronic permittivity, and is half way between at 0.4 Å.", "This Li has no valence electron left to give once the defect's charge is −1, so at +1 the further holes are on the host's atoms. Only the nearest neighbours are listed, so longer bonds may be left out.", "In our tests on nine oxides of Zn, Cd or main-group metals, DD-RSH-CAM's gap was always wider than the measured one, by 0.7 eV on average. So this gap may be too wide, and levels may lie nearer one edge or both than is given.", "The remaining notes are on the crystal's structure and ground state.", "The gap in r²SCAN is typically 20 to 30% too narrow, by our tests."], "caution": "Some of these results are doubtful; see the notes after them.", "structure": {"cell": {"a": 10.135}, "sites": [["Sr", "24d", 0, 0.25, 0.25], ["Sn", "4a", 0, 0, 0], ["O", "8c", 0.25, 0.25, 0.25], ["O", "24e", 0.2105, 0, 0]], "relaxed_in": "r²SCAN", "starting_structure": "a calculated one, made by putting other elements into a structure from the Materials Project or the Crystallography Open Database and relaxing it with the learned potential PET-OMat"}, "values": {"host_band_gap_eV": 5.69, "stable_charges": [1, -1], "further_charges_may_be_stable": true, "transition_levels": [{"charges": "+1/-1", "above_valence_band_eV": 2.25, "below_conduction_band_eV": 3.44}]}, "ground_state": {"method": "r²SCAN", "program": "our DFT code", "energy_above_hull_meV_per_atom": 31, "magnetic_order": "none"}, "notes_on_the_results": {"notes": ["Charges from +3 to −1 were calculated, in a supercell of 60 atoms whose images lie 10.1 Å apart. There, at one mean-value k-point, away from Γ, VASP relaxed 16 defect structures with PBEsol, and then, with r²SCAN, the best at each charge that the defect held. A relaxation stops, often at its first step in the second functional, once it is predicted to gain under 4 meV more in the first or 8 meV in the second, and that gain is counted. One that runs out of steps may have up to 50 meV left. The size correction (after Kumagai and Oba) uses a static permittivity of 12.1.", "As the Fermi level rises through the gap, the defect's charge goes from +1 to −1. (+1/−1) lies 2.25 eV above the valence-band top and 3.44 eV below the conduction-band bottom. It takes more than one electron at once, but there the charge 0 lies 0.01 eV higher, so near that a negative U isn't shown.", "Counting from the valence-band top, the study from r²SCAN's energies, in HSE06's gap of 4.0 eV, has (+1/0) unsettled at 0.67 eV; (0/−1) at 1.23 eV. That puts (0/−1) 2.73 eV below HSE06's conduction-band bottom. That study's energy at a charge of 0 isn't plain r²SCAN's, whose self-interaction tends to spread a carrier. The trapped hole's energy is taken from its orbital, as calculated in the same structure without that carrier.", "At a charge of −1, it has 3 O at 2.03 to 2.15 Å, where Sr had 6 O at 2.53 to 2.57 Å (of which 3 O are now 3.08 to 3.30 Å away), and lies 0.7 Å off the site. At a charge of +1, it has 4 O at 1.96 to 2.36 Å, where Sr had 6 O at 2.53 to 2.57 Å (of which 2 O are now 3.14 to 3.46 Å away), and lies 0.8 Å off the site, and one O atom has moved 2.6 Å off its site, and two O have formed a bond of 1.49 Å.", "At a charge of +1, DD-RSH-CAM leaves a force of 1.3 eV/Å, net of any in the perfect cell, on an atom, so that state might gain up to some tenths of an eV by relaxing. With self-interaction taken out, the study in r²SCAN traps a hole 1.23 eV from the valence-band top, at a charge of 0. Methods can differ by half an eV or more on such a carrier, even on one structure."]}, "run_times": {"this_property": ["Our DFT code, r²SCAN DFPT permittivity and Born charges with their ground state (15 atoms, 4×4×4 k-mesh, further k-points of its own for the field's response): 12 s on 16 vCPUs (AMD EPYC).", "Our DFT code, RPA@r²SCAN dielectric matrix at one q-point with its ground state (15 atoms, 4 k-points, 1,086 empty bands, 150 eV screening cutoff): 27 s on 16 vCPUs (Intel Xeon).", "Our DFT code, DD-RSH-CAM single point (15 atoms, 4×4×4 k-mesh): 37 s on 16 vCPUs (Intel Xeon).", "Our DFT code, r²SCAN single point (15 atoms, 4×4×4 k-mesh): 11 s on 4 vCPUs (Intel Xeon 6975P-C).", "Our DFT code, HSE06 single point (15 atoms, 4×4×4 k-mesh): 19 s on 16 vCPUs (Intel Xeon 6975P-C).", "Our DFT code, r²SCAN single point with band energies (15 atoms, 4×4×4 k-mesh, bands at 4 k-points): 7 s on 4 vCPUs (Intel Xeon Platinum 8488C).", "Our DFT code, r²SCAN DFPT Γ-point phonons, permittivity and Born charges with their ground state (15 atoms, 4×4×4 k-mesh, further k-points of its own for the field's response): 35 s on 16 vCPUs (AMD EPYC).", "pydefect, finite-size charge corrections, 30 runs: 2 to 5 s each on 4 vCPUs, summing to 93 s.", "Its runs, timed or not, include those on the perfect crystal, and the semilocal search for the defect's structures."]}}